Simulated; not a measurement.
{"formula": "RhIr2", "space_group": "Immm", "property": "optical response and colour of a metal", "method": {"name": "r²SCAN", "program": "dft", "known_error": "In our tests on 21 metals, its reflectance near 633 nm missed the measured one by 4 percentage points in the median, but by 19 to 28 in copper, TiN and AuAl₂, and in an earlier test by 38 in VN."}, "notes": ["The spectrum is that of independent particles, without local fields or spin–orbit coupling. The free electrons' damping isn't calculated, but taken as 0.1 eV. The transitions between bands are smeared by 0.1 eV, and their lifetimes, which would smooth peaks and dips, are left out.", "A reflectance is a flat surface's at normal incidence, and the colour is that of its mirror reflection in daylight. They and ε are means over polarisations. The film is free-standing and has that mean ε, and the sunlight is AM1.5G. The sphere is far smaller than the wavelength, and a value for a range is a mean over photon energy.", "The lowest plasmon is taken as the first energy at which ε₁ rises through zero with an ε₂ under 2, or under 5 if that zero is sharp."], "structure": {"cell": {"a": 2.708, "b": 3.83, "c": 8.112}, "sites": [["Rh", "2a", 0, 0, 0], ["Ir", "4i", 0, 0, 0.3319]], "relaxed_in": "r²SCAN", "starting_structure": "a calculated one from the Alexandria database"}, "values": {"unscreened_plasma_energy_of_free_electrons_eV": 8.75, "least_unscreened_plasma_energy_over_polarisations_eV": 8.38, "polarisation_of_plasmon_and_onset": "none, as they are those of the mean ε", "lowest_plasmon_eV": null, "interband_onset_eV": null, "reflectance_percent": {"450 nm": 77, "550 nm": 77, "633 nm": 77, "650 nm": 77}, "permittivity_at_633_nm": {"ε1": -28, "ε2": 40}, "interband_ε2": {"0.5 eV": 225, "0.75 eV": 83, "1 eV": 56, "1.25 eV": 47, "1.5 eV": 43, "2 eV": 38, "3 eV": 17, "5 eV": 4.5}, "plasmonic_quality_−ε1/ε2_at_633_nm": 0.7, "colour_CIELAB": {"L*": 90, "a*": -1, "b*": 0, "C*": 1}, "sunlight_absorbed_by_an_opaque_piece_percent": 19, "daylight_through_a_10_nm_film_percent": 8, "width_of_hyperbolic_range_eV": 0.0, "absorption_of_a_small_sphere_in_water_um2_per_um3": {"400 to 700 nm": 6.5, "700 to 1350 nm": 1.7}, "mean_interband_ε2_from_800_to_2500_nm": 74}, "ground_state": {"method": "r²SCAN", "program": "dft", "energy_above_hull_meV_per_atom": 0, "magnetic_order": "none"}, "notes_on_the_results": {"notes": ["The free electrons' plasma energy is 8.75 eV (9.3 along a, 8.4 along b and 8.5 along c). The mean ε₁ first rises through zero at 8.76 eV, but with an ε₂ of 2.6 that is too damped to count as a plasmon. With such a loss a zero counts only if its width is under a fifth of its energy, and this one's width is 2.94 eV. The mean ε has no plasmon up to 24 eV.", "The mean ε₂ of the transitions between bands is already over 1 at 0.3 eV, the lowest energy that is looked at, so no onset is given.", "The absorption of a small sphere of it in water has no strong, clear peak between 0.5 and 5 eV, but rises to 49 μm² per μm³ by 5 eV. The sphere's plasmon needs ε₁ near −3.5 and a small ε₂."]}, "run_times": {"this_property": ["r²SCAN single point with independent-particle optics (3 atoms, 1,536 k-points, 768-point k-mesh for the optics, 57 bands, k·p interpolation between the k-points): 55 s on 4 vCPUs (AMD EPYC)."]}}